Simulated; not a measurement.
{"formula": "SrTiO3", "space_group": "Imma", "property": "surface energy and band edges", "of": {"face": "(1 2 1)", "termination": "O, with SrTiO at 1.32 Å beneath it as cut"}, "method": {"name": "r²SCAN on a slab, with HSE06 for the band edges that are marked so", "program": "dft", "known_error": "In our tests on ten faces, ionisation energies were on average 0.4 eV off in HSE06 and 0.8 in r²SCAN, and up to 1.1 and 1.7 too low (MgO), and seven faces' affinities 0.3 and 0.4 eV off on average, and up to 0.9 and 1.2; the surface energy is untested."}, "notes": ["The cut parts a slightly buckled plane of atoms, and a face that ends in the whole plane can have very different values.", "The cut breaks 27.8 Sr–O (2.70 to 2.89 Å) and 9.3 Ti–O (1.96 Å) bonds per nm², for the two new faces together.", "The slab is bare and stoichiometric. A learned potential (PET-OMat) chose its cut and starting positions, from which r²SCAN relaxed it, with its middle held. A reconstruction may have been missed.", "The remaining notes are on the crystal's structure and ground state.", "The gap in r²SCAN is typically 20 to 30% too narrow, by our tests."], "caution": "Some of these results are doubtful; see the notes after them.", "values": {"surface_energy_J_per_m2": 1.24, "ionisation_energy_eV": 6.42, "electron_affinity_eV": 4.11, "ionisation_energy_hse06_eV": 7.13, "electron_affinity_hse06_eV": 3.75, "gap_at_face_eV": 2.31, "tensile_surface_stress_averaged_over_directions_N_per_m": -0.1, "outer_atoms_move_out_from_slab_middle_A": {"O": -0.27}}, "measured": ["Measured on SrTiO3 (Pm-3m): electron affinity 3.9 eV.", "Measured on SrTiO3 (cubic perovskite, Pm-3m): ionisation energy 7.5 eV ((001) face, photoelectron spectroscopy)."], "structure": {"cell": {"a": 5.522, "b": 7.805, "c": 5.53}, "sites": [["Sr", "4e", 0, 0.25, 0.5003], ["Ti", "4a", 0, 0, 0], ["O", "4e", 0, 0.25, 0.0228], ["O", "8g", 0.25, 0.5115, 0.25]], "relaxed_in": "r²SCAN", "starting_structure": "a calculated one from the Open Quantum Materials Database", "slab": {"atoms": 60, "thickness_A": 16.6, "surface_cell": {"a": 5.52, "b": 7.82, "gamma": 89.9}}}, "ground_state": {"method": "r²SCAN", "program": "dft", "energy_above_hull_meV_per_atom": 0, "magnetic_order": "none"}, "notes_on_the_results": {"notes": ["The surface stress isn't converged with thickness: a thinner slab gives -0.7 N/m.", "The remaining notes are on the crystal's structure and ground state.", "The crystal's relaxation began in space group Pnma with 20 atoms in the primitive cell, and ended within 0.03 Å of the higher symmetry of space group Imma."]}, "run_times": {"this_property": ["The learned potential PET-OMat, first guess at the structure, which DFT may not use (10 atoms): 10 s on 4 vCPUs (AMD EPYC).", "The learned potential PET-OMat, screening and relaxations of candidate slabs, 4 runs (at most 128 atoms): from 66 s (1 face) to 11 min (12 faces) on 16 vCPUs (AMD EPYC), summing to 15 min.", "r²SCAN relaxation in a fixed cell, 8 runs (cell with vacuum): from 23 s (50 atoms, 9 k-points, 7 steps) to 3.9 min (100 atoms, 6 k-points, 15 steps) on 16 vCPUs, summing to 8.8 min.", "r²SCAN single point, 12 runs (cell with vacuum): from 21 s (30 atoms, 16 k-points) to 2.2 min (100 atoms, 12 k-points) on 16 vCPUs (Intel Xeon), summing to 10 min.", "r²SCAN single point, 7 runs: from 4 s (10 atoms, 108 k-points) to 60 s (30 atoms, 9 k-points, cell with vacuum) on 4 vCPUs, summing to 3.1 min.", "r²SCAN single point with band energies, 4 runs (cell with vacuum): from 67 s (50 atoms, 16 k-points, bands at 24 k-points) to 4.7 min (100 atoms, 12 k-points, bands at 22 k-points) on 16 vCPUs (Intel Xeon), summing to 9.9 min.", "r²SCAN single point with band energies (10 atoms, 4×4×4 k-mesh, bands at 1 k-point): 7 s on 4 vCPUs (Intel Xeon).", "HSE06 single point with band energies (10 atoms, 4×4×4 k-mesh, bands at 4 k-points): 13 s on 16 vCPUs (AMD EPYC).", "HSE06 single point, 4 runs (cell with vacuum): from 41 s (30 atoms, 9 k-points) to 2.9 min (60 atoms, 6 k-points) on 16 vCPUs (Intel Xeon), summing to 6.7 min.", "Together these used 14 vCPU-hours.", "These runs were for 4 cuts of its faces together."]}}